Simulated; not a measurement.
{"formula": "La2ScSn2", "space_group": "P4/mbm", "property": "Mössbauer parameters", "of": {"nucleus": "119Sn"}, "method": {"name": "r²SCAN", "program": "dft", "known_error": "In our tests its isomer shifts missed 27 measured ones by 0.12 mm/s on average, and its splittings were typically a quarter off, and too large for tin(II)."}, "notes": ["The parameters are for atoms at rest. Velocities are for the γ ray of 23.87 keV. The splitting has the sign of eQVzz, for the excited level's tabulated quadrupole moment Q of −132 mb (Stone, IAEA, INDC(NDS)-0833, 2021).", "The hyperfine field rests on the calculated magnetic order, leaves out its orbital and dipolar parts, and isn't given as a value. At Sb in Pd₂MnSb it was 15% too large (Phys. Rev. C 13, OSTI 7362589).", "The isomer shift is against CaSnO₃ or SnO₂, from the density at the nucleus by a straight line that is fitted to the measured shifts of 27 sites. How well it ranks similar crystals hasn't been tested.", "Spin–orbit coupling is left out, which can move the gradients at and beside Sn. In our tests it moved some heavy elements' by next to nothing, and Bi's in Bi₂Se₃ by over half.", "The gradients are those of the magnetic state, whose order, uneven filling of the orbitals or slight distortion can give a site a gradient or an asymmetry that the structure's symmetry forbids."], "caution": "The crystal's structure or ground state is in some doubt; see the notes after the results.", "structure": {"cell": {"a": 7.984, "c": 4.791}, "sites": [["La", "4g", 0.1727, 0.6727, 0], ["Sc", "2b", 0, 0, 0.5], ["Sn", "4h", 0.3678, 0.8678, 0.5]], "relaxed_in": "r²SCAN", "starting_structure": "a calculated one from the Alexandria database"}, "values": {"sites": {"Sn": {"isomer_shift_mm_per_s": 1.86, "quadrupole_splitting_mm_per_s": -1.29, "Vzz_1e21_V_per_m2": 15.4, "asymmetry": 0.28, "Vzz_axis": "at right angles to c (towards a neighbouring Sn)", "contact_hyperfine_field_T": null}}}, "ground_state": {"method": "r²SCAN", "program": "dft", "energy_above_hull_meV_per_atom": 44, "magnetic_order": "ferromagnetic", "kind_of_order_is_decided_in_this_method": false}, "notes_on_the_results": {"notes": ["At Sn the calculation gives a contact hyperfine field of −3.3 T, counted as positive along the crystal's net spin moment.", "By Löwdin's projections, Sn's valence shell holds 1.37 s and 3.17 p electrons, of which the p orbital along the axis of Vzz holds 0.90 electrons, and the two across it 1.14 each on average. These counts move charge from anions to cations, so they compare only between sites with like neighbours, and to about 0.03 electron. In our tests such counts followed large changes of a gradient, but not always those of about 10%. In a few test crystals an s electron was worth about +3.6 mm/s of shift, and a p electron −0.4.", "The remaining notes are on the crystal's structure and ground state.", "The magnetic order is undecided, since a rougher run with opposed spins, which are slight within the atomic spheres, ended near or below parallel spins and wasn't followed up. DFT often gives a metal weak moments that the real one lacks, so this one's may not be real."]}, "run_times": {"this_property": ["r²SCAN single point with electric field gradients, 2 runs (10 atoms, spin-polarised): 55 s (576 k-points) and 89 s (1,296 k-points) on 16 vCPUs (AMD EPYC).", "r²SCAN single point (10 atoms, 384 k-points, spin-polarised): 50 s on 16 vCPUs (AMD EPYC).", "Together these used 52 vCPU-minutes."]}}